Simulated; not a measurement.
{"formula": "Ca(VO)2(PO4)2·4H2O", "space_group": "P1", "property": "spontaneous polarisation and its reversal", "method": {"name": "r²SCAN+U (U = 1 eV on V), with a search for a non-polar structure from which the Berry phase could be followed, at 0 K", "program": "The DFT code, with our own scripts for that search", "known_error": "The error of these figures isn't known, since our tests against measurement counted no such run."}, "notes": ["References were sought only in the crystal's primitive cell. An antipolar order that needs a larger cell wasn't tried, and could lie far lower, even below the crystal.", "The search can miss a real ferroelectric, as in our tests it did NaNO₂, which reverses by turning its groups.", "The remaining notes are on the crystal's structure and ground state.", "r²SCAN+U can choose the wrong magnetic order, or give one to a crystal that really has none.", "A U can give moments to a compound with one d electron that really has none, as it does the metal SrVO₃, and VO₂, whose ions really pair."], "caution": "Some of these results are doubtful; see the notes after them.", "structure": {"cell": {"a": 6.343, "b": 6.34, "c": 6.599, "alpha": 107.06, "beta": 94.07, "gamma": 89.69}, "sites": [["Ca", "1a", -0.0139, -0.0087, -0.0114], ["V", "1a", 0.2022, 0.5293, 0.6233], ["V", "1a", 0.6919, 0.9619, 0.4438], ["H", "1a", 0.105, 0.5558, 0.0434], ["H", "1a", 0.2954, 0.7223, 0.1273], ["H", "1a", 0.3349, 0.213, 0.9181], ["H", "1a", 0.3435, 0.2817, 1.1697], ["H", "1a", 0.6017, 0.751, 0.9455], ["H", "1a", 0.5429, 0.9937, 0.0551], ["H", "1a", 0.8158, 0.4645, 0.1584], ["H", "1a", 0.832, 0.3973, 0.9085], ["P", "1a", 0.1925, 0.9972, 0.5222], ["P", "1a", 0.693, 0.4976, 0.5391], ["O", "1a", 0.1684, 0.8551, 0.6732], ["O", "1a", 0.196, 0.4569, 0.3707], ["O", "1a", 0.1979, 0.6583, 0.0023], ["O", "1a", 0.2219, 0.234, 0.6719], ["O", "1a", 0.3417, 0.1561, 0.0416], ["O", "1a", 0.381, 0.9239, 0.3871], ["O", "1a", 0.514, 0.5717, 0.691], ["O", "1a", 0.6488, 0.8797, 0.0658], ["O", "1a", 0.6643, 0.2572, 0.404], ["O", "1a", 0.702, 0.6322, 0.3789], ["O", "1a", 0.7367, 0.0217, 0.6969], ["O", "1a", 0.893, 0.3737, 0.0393], ["O", "1a", 0.8966, 0.5358, 0.6895], ["O", "1a", 0.9959, 0.9732, 0.3638]], "relaxed_in": "r²SCAN+U (U = 1 eV on V)", "starting_structure": "a measured one from the Crystallography Open Database"}, "values": {"spontaneous_polarisation_μC_per_cm2": null, "switching_barrier_upper_bound_meV_per_atom": null, "polar_well_depth_upper_bound_meV_per_atom": null, "ideal_switching_field_upper_bound_MV_per_cm": null}, "ground_state": {"method": "r²SCAN+U", "program": "dft", "energy_above_hull_meV_per_atom": 0, "magnetic_order": "ferromagnetic", "kind_of_order_is_decided_in_this_method": false}, "notes_on_the_results": {"notes": ["Those differ slightly, which adds to the error of any difference between the runs, and can by itself fail a check.", "This run failed a check, so its figures are only in these notes, as calculated, and aren't given as values. The non-polar structure that was found is so distant that, without a firm path to it, it says little of the polar well.", "No polarisation or barrier is given. The reference is a non-polar structure halfway to the reversed crystal, but the electrons' state and its Berry phase couldn't be followed smoothly to it. Each atom is taken straight to a nearby place of its kind in the reversed copy, so routes on which a group turns far, and most on which layers slide, aren't tried.", "Relaxed with its symmetry held, the reference has space group P-1, and came out 466 meV per atom above the crystal.", "With its own axes and origin, it has a = 5.929 Å, b = 5.988 Å, c = 7.576 Å, alpha = 88.47°, beta = 69.82° and gamma = 89.01°, with Ca at 1a (0, 0, 0), V at 1f (0.5, 0, 0.5), V at 1g (0, 0.5, 0.5), H at 1c (0, 0.5, 0), H at 1d (0.5, 0, 0), H at 2i (0.2634, 0.6282, 0.8788), H at 2i (0.3758, 0.2759, 0.0174), H at 2i (0.3836, 0.8459, 0.2236), P at 1b (0, 0, 0.5), P at 1h (0.5, 0.5, 0.5), O at 2i (0.0939, 0.2439, 0.3808), O at 2i (0.147, 0.0462, 0.643), O at 2i (0.147, 0.6378, 0.0041), O at 2i (0.2353, 0.4633, 0.6233), O at 2i (0.2808, 0.8406, 0.3645), O at 2i (0.3891, 0.1403, 0.948) and O at 2i (0.4935, 0.7293, 0.6171).", "The reference lies so high that it says little of how firmly the crystal is polar, and no depth is given for the polar well.", "The search found only far references, which take a large shear, or a shift of over 1.2 Å for some atom or 0.56 Å as a root mean square. A real crystal may well not switch by so long a route.", "Of three far references that were found, DFT was given only the nearest two.", "With a U this crystal's electrons have several states, which weren't searched again in the reference. That could therefore lie lower, so its energy, the well's depth and the field aren't given as values. Where a reference slides back into the crystal, it is relaxed again from a symmetric filling of the orbitals, which can leave it tens of meV per atom too high.", "The remaining notes are on the crystal's structure and ground state.", "The magnetic order is undecided, since the lowest states are too close to rank with confidence."]}, "run_times": {"this_property": ["The learned potential PET-OMat, screening of polarisation-switching paths (27 atoms, 3 paths): 75 s on 4 vCPUs (AMD EPYC).", "r²SCAN+U relaxation, 6 runs (27 atoms, spin-polarised): from 21 s (36 k-points, 8 steps) to 53 s (175 k-points, 2 steps) on 16 vCPUs (AMD EPYC), summing to 3.5 min.", "r²SCAN+U single point (27 atoms, 160 k-points, spin-polarised): 34 s on 16 vCPUs (AMD EPYC).", "r²SCAN+U relaxation, unconverged, 2 runs (27 atoms, 36 k-points, spin-polarised, 30 steps): 1.8 to 1.9 min each on 16 vCPUs (AMD EPYC).", "r²SCAN+U single point with band energies, 3 runs (27 atoms, 160 k-points, spin-polarised): from 35 s (bands at 30 k-points) to 85 s (bands at 275 k-points) on 16 vCPUs (AMD EPYC), summing to 2.8 min.", "r²SCAN+U single point with Berry-phase polarisation, 12 runs (27 atoms, 5×5×5 k-mesh, spin-polarised): 33 to 59 s each on 16 vCPUs, summing to 8.3 min.", "r²SCAN+U single point with Berry-phase polarisation, 8 runs (27 atoms, 5×5×5 k-mesh, spin-polarised): 2.0 to 12 min each on 16 vCPUs (AMD EPYC), summing to 31 min.", "r²SCAN+U single point with Berry-phase polarisation, with its SCF unconverged (27 atoms, 5×5×5 k-mesh, spin-polarised): 3.8 min on 16 vCPUs (AMD EPYC).", "Together these used 14 vCPU-hours."]}}